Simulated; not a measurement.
{"series": "SiH3CH3* → SiH2CH3* + H* on CoSi₂(111)", "what_changes": "the layer that covers the face", "about": "These values are gathered from the members' own records, and the series may have further members that aren't given here. A pair of members is compared in the methods that have both. The methods disagree on it if two put it in opposite orders, each by more than any stated margin, and it's otherwise too close to tell if one is within that margin. Signs are counted likewise. A percentage is null where the mean size is within the margin. Agreement between methods doesn't show that they're right.", "quantities": [{"quantity": "the top above the free molecule, in eV", "methods_and_checks": ["Plane-wave PAW DFT. rev-vdW-DF2 made the structures and vibrations, from starts that learned potentials proposed, and r²SCAN+rVV10, optB88-vdW and RPBE are single points on those structures. optB88-vdW is close kin to rev-vdW-DF2, so their agreement shows little. RPBE has no dispersion, so it binds large fragments too weakly, to the slab and to each other. A star marks what is adsorbed. Energies are electronic, with no zero-point energy unless they say so. PET-MAD ran with D3 dispersion. A covered cell keeps its whole layer, and no barrier to getting through that is counted. Against 15 barriers of small molecules on Ru, Rh, Ir and NiAl, derived from measurements (three are those of functionals that match molecular beams, one of them RPBE), the mean absolute error was 0.41 eV (46% of the mean size) in rev-vdW-DF2, 0.50 (55%) in r²SCAN+rVV10, 0.35 (39%) in optB88-vdW and 0.16 (18%) in RPBE. On average rev-vdW-DF2 put the 7 from the gas 0.56 eV (77%) too low, the 5 splittings on the surface 0.29 eV (31%) too low and the 3 recombinations 0.28 eV (22%) too high. In rev-vdW-DF2, 29 differences between them of over 0.2 eV (0.87 on average) were 58% off, and 86% had the right sign. So rev-vdW-DF2 missed our pass mark (0.2 eV and 25%, with differences under 50% off and 85% right in sign). RPBE met it. Trends between faces are barely tested. No measured case had a halogen, a precursor or a large ligand, or was on Mo or a silicide. That check is of clean faces. Among spectators only two values were checked, water's binding among O on Ru and CO's barrier to burning among O on Rh (with 0.44 of a layer, against the measured 0.5), and the mean absolute error was 0.18 eV (20% of the mean size) in rev-vdW-DF2, 0.33 (37%) in r²SCAN+rVV10, 0.18 (21%) in optB88-vdW and 0.27 (30%) in RPBE. These are too few for a pass."], "members": [{"member": "none", "r²SCAN+rVV10": -0.04, "optB88-vdW": 0.16, "RPBE": 0.68}, {"member": "iPr-dad*, 1 in the cell, or 0.7 a nm² (iPr-dad is 1,4-diisopropyl-1,4-diazabutadiene, C8H16N2)", "note": "The Si–H distance is already 1.94 Å in the minimum before this saddle, which is past what counts as a bond. Its own record lists doubts.", "r²SCAN+rVV10": -0.57, "optB88-vdW": -0.23, "RPBE": 0.45}, {"member": "iPr-amd*, 2 in the cell, or 1.3 a nm² (iPr-amd is N,N'-diisopropylacetamidinate, C8H17N2)", "rev-vdW-DF2": 0.44, "r²SCAN+rVV10": 0.22, "optB88-vdW": 0.46, "RPBE": 1.83}, {"member": "PF3*, 2 in the cell, or 1.8 a nm²", "note": "Its own record lists doubts.", "rev-vdW-DF2": 0.14, "r²SCAN+rVV10": 0.01, "optB88-vdW": 0.15, "RPBE": 0.83}, {"member": "Me-amd*, 4 in the cell, or 2.7 a nm² (Me-amd is N,N'-dimethylacetamidinate, C4H9N2)", "note": "Its own record lists doubts. ", "rev-vdW-DF2": 0.43, "r²SCAN+rVV10": 0.14, "optB88-vdW": 0.53, "RPBE": 1.8}, {"member": "(EtCp)*, 5 in the cell, or 3.4 a nm² (EtCp is ethylcyclopentadienyl, C7H9)", "note": "Its own record lists doubts. ", "r²SCAN+rVV10": 1.11, "optB88-vdW": 0.97, "RPBE": 2.24}, {"member": "acac*, 5 in the cell, or 3.4 a nm² (acac is acetylacetonate, C5H7O2)", "note": "Its own record lists doubts. ", "r²SCAN+rVV10": 0.4, "optB88-vdW": 0.97, "RPBE": 2.43}, {"member": "CO*, 4 in the cell, or 3.6 a nm²", "note": "Its own record lists doubts.", "rev-vdW-DF2": 0.23, "r²SCAN+rVV10": 0.16, "optB88-vdW": 0.23, "RPBE": 0.89}, {"member": "(Cp)*, 6 in the cell, or 4.0 a nm² (Cp is cyclopentadienyl, C5H5)", "note": "The saddle's mode hardly changes the reacting Si–H distance, so it's mainly another motion, such as a turn, a slide or an approach to the slab. Its own record lists doubts. ", "rev-vdW-DF2": 0.92, "r²SCAN+rVV10": 0.89, "RPBE": 2.09}, {"member": "CH3*, 6 in the cell, or 5.4 a nm²", "note": "The reactants are still whole on both sides of this saddle, so it only changes how they're bound. Its own record lists doubts.", "rev-vdW-DF2": 0.17, "r²SCAN+rVV10": 0.31, "optB88-vdW": 0.01, "RPBE": 0.98}, {"member": "Co*, 6 in the cell, or 5.4 a nm²", "note": "Its own record lists doubts.", "rev-vdW-DF2": -1.81, "r²SCAN+rVV10": -1.77, "optB88-vdW": -1.74, "RPBE": -0.97}, {"member": "CH2CHCH2*, 7 in the cell, or 6.3 a nm²", "note": "In DFT a rough band between a minimum of the reactants and one of the products showed no saddle above both, so the top is the highest minimum on it. Its own record lists doubts.", "rev-vdW-DF2": 1.82, "r²SCAN+rVV10": 2.0, "optB88-vdW": 1.67, "RPBE": 2.82}, {"member": "Cl*, 11 in the cell, or 9.9 a nm²", "note": "Its own record lists doubts. ", "rev-vdW-DF2": 2.07, "r²SCAN+rVV10": 2.09, "optB88-vdW": 2.19, "RPBE": 3.47}, {"member": "Si*, 18 in the cell, or 16.1 a nm²", "rev-vdW-DF2": 0.35, "r²SCAN+rVV10": 0.26, "optB88-vdW": 0.36, "RPBE": 0.9}]}]}